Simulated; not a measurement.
{"formula": "C11H10CrO3", "space_group": "P2_1/m", "property": "relaxed structure and formation energy", "method": {"name": "r²SCAN+rVV10", "program": "dft", "known_error": "On molecular and organic crystals with hydrogen in our tests, none with a Hubbard U, it put 14 formation energies 0.1 eV per atom below their measured enthalpies, and made volumes 5% too small, on average. Its competing phases and elements may have used any of our builds. Put on one zero, their energies agreed within 0.13 meV per atom in nine of ten, but about one magnetic run in fifty ended in another state."}, "notes": ["The hull is built from a list of measured and predicted phases of these elements, in the same method. Most of those were relaxed by a learned potential and then loosely by DFT, which in a few left the potential's cell as it was.", "In our tests the cohesive energies of 22 transition metals missed by 0.4 eV per atom on average, and a compound carries its elements' errors in proportion.", "The formation energy leaves out zero-point energy, which matters with so much hydrogen.", "The cohesive energy is relative to free atoms, and not to free molecules.", "An organic compound can lie far above the hull and still keep, since its bonds change only over high barriers.", "The groups are judged by their atoms' distances, and leave out bonds to metals.", "A label such as H1 counts that element's sites, in the structure's order.", "Our list of phases has no other structure of this formula, so none was compared.", "In a crystal of molecules, the gap in r²SCAN+rVV10 was typically 35 to 45% narrower than by G₀W₀ in our tests."], "values": {"formation_energy_eV_per_atom": -0.271, "energy_above_hull_meV_per_atom": 266, "cohesive_energy_eV_per_atom": 5.09, "band_gap_eV": 3.24, "gap_is_direct": true, "least_direct_gap_eV": 3.24, "density_g_per_cm3": 1.63, "volume_Å3_per_atom": 9.89, "magnetic_order": "none", "covalent_groups_of_non_metals_per_formula_unit": {"C8H10": 1, "CO": 3}, "dimensions_of_bonding": 0, "is_polar": false, "nearest_neighbours_Å": {"H–C": 1.08, "C–O": 1.16, "C–C": 1.41, "Cr–C": 1.81}, "neighbours": {"Cr": "9 C (3 at 1.81 to 1.82 and 6 at 2.21 to 2.25 Å)", "H1, H2, H3, H4, H5 and H6": "1 C at 1.08 to 1.09 Å", "C1, C2 and C5": "1 H at 1.08 Å, 2 C at 1.41 Å (C–C–C 120 to 122°) and 1 Cr at 2.21 to 2.25 Å", "C3 and C7": "1 O at 1.16 Å and 1 Cr at 1.81 to 1.82 Å (O–C–Cr 177 to 178°)", "C4": "3 C (2 at 1.41 and 1 at 1.50 Å) and 1 Cr at 2.24 Å", "C6": "3 H at 1.09 Å and 1 C at 1.50 Å", "O1 and O2": "1 C at 1.16 Å"}, "lowest_mixture_of_other_formulas": [{"formula": "C", "share_of_atoms": 0.37}, {"formula": "CH4", "space_group": "I-43m", "share_of_atoms": 0.35, "formation_energy_eV_per_atom": -0.258, "structure_is_from": "the Materials Project"}, {"formula": "Cr(OH)3", "space_group": "R-3", "share_of_atoms": 0.28, "formation_energy_eV_per_atom": -1.597, "structure_is_by_analogy": true}], "energy_above_that_mixture_meV_per_atom": 266}, "structure": {"cell": {"a": 5.987, "b": 12.595, "c": 6.636, "beta": 98.72}, "sites": [["Cr", "2e", 0.0681, 0.25, 0.0038], ["H", "2e", 0.3884, 0.25, 0.4048], ["H", "2e", 0.5884, 0.25, 0.0751], ["H", "4f", 0.1621, 0.5122, 0.2258], ["H", "4f", 0.2147, 0.5789, 0.8447], ["H", "4f", 0.2004, 0.0217, 0.4873], ["H", "4f", 0.4055, 0.0588, 0.3369], ["C", "2e", 0.2122, 0.25, 0.3366], ["C", "2e", 0.7613, 0.25, 0.1512], ["C", "2e", 0.8719, 0.25, 0.7654], ["C", "4f", 0.1015, 0.1519, 0.289], ["C", "4f", 0.1274, 0.6528, 0.8028], ["C", "4f", 0.2244, 0.0494, 0.336], ["C", "4f", 0.2425, 0.1518, 0.9032], ["O", "2e", 0.7415, 0.25, 0.6174], ["O", "4f", 0.3624, 0.0912, 0.8412]], "relaxed_in": "r²SCAN+rVV10", "before_relaxation": {"source": "a measured one from the Crystallography Open Database", "space_group": "P2_1/m", "cell": {"a": 6.091, "b": 12.826, "c": 6.772, "beta": 100.03}, "sites": [["Cr", "2e", 0.0726, 0.25, 0.0064], ["H", "2e", 0.365, 0.25, 0.387], ["H", "2e", 0.63, 0.25, 0.093], ["H", "4f", 0.175, 0.503, 0.234], ["H", "4f", 0.19, 0.5921, 0.841], ["H", "4f", 0.211, 0.029, 0.459], ["H", "4f", 0.388, 0.065, 0.326], ["C", "2e", 0.2215, 0.25, 0.3308], ["C", "2e", 0.7763, 0.25, 0.1512], ["C", "2e", 0.8741, 0.25, 0.7672], ["C", "4f", 0.1122, 0.1539, 0.2853], ["C", "4f", 0.1144, 0.6548, 0.804], ["C", "4f", 0.2319, 0.0517, 0.3321], ["C", "4f", 0.2407, 0.1517, 0.9048], ["O", "2e", 0.7489, 0.25, 0.6207], ["O", "4f", 0.351, 0.0912, 0.8424]]}}, "measured": ["Measured at 100 K: a = 6.091 Å, b = 12.826 Å, c = 6.772 Å and β = 100.03° (Zeller et al., Acta Crystallographica E, 2004; COD 2203490). The relaxed volume is 5.1% smaller. In the measured cell, the relaxed fractional coordinates put every atom but H within 0.10 Å of its measured place, and every H within 0.27 Å. A measured place of H is often rough, above all where it was found with X-rays, which hardly see H and put it too near the atom that it is bonded to."], "notes_on_the_results": {"notes": ["DFT reaches this structure both by itself and after a learned potential has taken the relaxation's first steps. No distortion of lower symmetry was looked for, except any that an order of spins or orbitals brings, so the crystal may be unstable against one.", "Its volume ends 5% smaller than in the measured structure from which it began. The calculation leaves out thermal and zero-point expansion.", "The strongest bonds, judged by their lengths, form separate CrH₁₀C₁₁O₃ groups, and the shortest contact between those is H–O at 2.32 Å. Between atoms other than H it is C–O at 3.11 Å.", "The formation energy is relative to antiferromagnetic bcc Cr, H₂ molecules, graphite and O₂ molecules.", "No moments survive from a start with parallel spins.", "The band gap is direct, at the zone-boundary point k = (0.5, 0, −0.5). Here k is in the reciprocal axes of the conventional cell."]}, "run_times": {"relaxation_and_ground_state": ["The learned potential PET-OMat, first guess at the structure, which DFT may not use (50 atoms): 29 s on 4 vCPUs (AMD EPYC).", "r²SCAN+rVV10 single point, 2 runs (50 atoms, spin-polarised): 9 s (18 k-points) and 17 s (20 k-points) on 16 vCPUs (AMD EPYC).", "r²SCAN+rVV10 relaxation, 5 runs (50 atoms): from 8 s (20 k-points, 2 steps) to 28 s (20 k-points, 14 steps) on 16 vCPUs, summing to 76 s.", "r²SCAN+rVV10 single point with band energies, 2 runs (50 atoms, 20 k-points): 10 s (bands at 22 k-points) and 19 s (bands at 79 k-points) on 16 vCPUs (AMD EPYC).", "Together these used 37 vCPU-minutes."]}}